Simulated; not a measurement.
{"formula": "MgGeB2O6", "space_group": "C2/c", "property": "lattice thermal conductivity", "of": {"temperature_K": 600}, "method": {"name": "the phonons' Boltzmann equation with three-phonon, four-phonon and isotope scattering, and wave-like tunnelling between branches, on forces from r²SCAN", "program": "The DFT code, phono3py 4.13 and FourPhonon 1.3, with our own scripts for the force constants", "known_error": "In our test of r²SCAN near 300 K on 44 crystals that are bonded in three dimensions, it lay typically 13% above single crystals' measured values and 50% above polycrystals', and one in ten was off by a factor of 2."}, "notes": ["The crystal is taken as perfectly ordered, and any mixing of its elements on one kind of site, as in a solid solution, would usually lower the conductivity, and greatly if their masses differ widely.", "The conductivity is a mean over directions, for the perfect lattice as it is at 0 K, whether or not that survives to this temperature.", "The force constants were fitted to the forces in 70 randomly displaced supercells, with Born charges found by perturbation theory with r²SCAN.", "The strongest bonds set the cubic forces' share, which says little of a loosely held atom.", "The carriers' medians are weighted by the heat that each mode carries, and that of the free path needn't be the product of the other two. These medians follow whichever modes still carry the heat, so more scattering can raise them.", "Branches are counted from the lowest at each wavevector.", "The phonons' mesh has 350 wavevectors, and a listed mode's share of the heat is that of all its equivalent wavevectors together. The modes nearest Γ also stand for the longer waves that the mesh misses, so their shares, and those of the lowest frequencies, depend on the mesh.", "Tunnelling between branches is in the conductivity, and is left out of the shares of the heat and of the medians.", "An element's sites are numbered in the order in which the structure lists them.", "Wavevectors q are in the reciprocal axes of the conventional cell.", "The remaining notes are on the crystal's structure and ground state.", "The gap in r²SCAN is typically 20 to 30% too narrow, by our tests."], "caution": "The crystal's structure or ground state is in some doubt; see the notes after the results.", "values": {"conductivity_W_per_m_K": 6.7, "conductivity_by_axis_W_per_m_K": {"a": 7.3, "b": 5.8, "c": 6.8}, "principal_conductivities_W_per_m_K": [5.8, 6.7, 7.6], "isotopically_pure_conductivity_W_per_m_K": 6.8, "conductivity_in_100_nm_grains_W_per_m_K": 4.9, "conductivity_by_axis_within_one_100_nm_grain_W_per_m_K": {"a": 5.4, "b": 4.3, "c": 5.0}, "frequency_below_which_heat_is_carried_in_100_nm_grains_cm-1": {"50%": 116, "90%": 450}, "percent_of_heat_by_the_lowest_three_branches_in_100_nm_grains": 71, "lattice_thermal_diffusivity_mm2_per_s": 1.7, "isochoric_heat_capacity_MJ_per_m3_K": 4.01, "heat_carriers": {"median_free_path_nm": 31, "median_speed_km_per_s": 5.0, "median_lifetime_ps": 5.3, "percent_of_heat_capacity_that_carries_half_the_heat": 0.43}, "frequency_below_which_heat_is_carried_cm-1": {"50%": 93, "90%": 352}, "percent_of_heat_by_frequency_cm-1": {"0 to 100": 54, "100 to 200": 29, "200 to 300": 5, "300 to 400": 4, "400 to 500": 2, "500 to 600": 1, "over 600": 5}, "percent_of_heat_by_branch": {"1": 36, "2": 23, "3": 20, "4": 2, "5": 1, "6": 1, "7 to 60": 16}, "modes_that_carry_the_most_heat": [{"branch": 3, "at": "q = (1/5, 0, 0)", "equivalent_wavevectors": 2, "frequency_cm-1": 79, "speed_km_per_s": 9.8, "lifetime_ps": 14, "percent_of_heat": 5.3}, {"branch": 1, "at": "q = (1/5, 1/5, 0)", "equivalent_wavevectors": 4, "frequency_cm-1": 58, "speed_km_per_s": 5.2, "lifetime_ps": 26, "percent_of_heat": 4.9}, {"branch": 1, "at": "q = (0, 1/5, 0)", "equivalent_wavevectors": 2, "frequency_cm-1": 45, "speed_km_per_s": 5.5, "lifetime_ps": 29, "percent_of_heat": 3.6}, {"branch": 1, "at": "q = (0, 0, 1/7)", "equivalent_wavevectors": 2, "frequency_cm-1": 55, "speed_km_per_s": 5.0, "lifetime_ps": 30, "percent_of_heat": 3.5}, {"branch": 2, "at": "q = (0, 0, 1/7)", "equivalent_wavevectors": 2, "frequency_cm-1": 58, "speed_km_per_s": 5.4, "lifetime_ps": 25, "percent_of_heat": 3.5}, {"branch": 1, "at": "q = (1/5, 0, 0)", "equivalent_wavevectors": 2, "frequency_cm-1": 42, "speed_km_per_s": 5.3, "lifetime_ps": 28, "percent_of_heat": 2.9}, {"branch": 1, "at": "q = (1/5, 1/5, −1/7)", "equivalent_wavevectors": 4, "frequency_cm-1": 55, "speed_km_per_s": 4.3, "lifetime_ps": 18, "percent_of_heat": 2.5}, {"branch": 3, "at": "q = (0, 1/5, 0)", "equivalent_wavevectors": 2, "frequency_cm-1": 70, "speed_km_per_s": 8.5, "lifetime_ps": 8.3, "percent_of_heat": 2.4}], "heat_capacity_weighted_anharmonic_linewidth_percent_of_frequency": 3.3, "cubic_forces_at_classical_thermal_displacements_percent_of_harmonic": 16, "four_phonon_percent_of_heat_carrying_phonons_scattering": 6, "tunnelling_percent_of_conductivity": 15}, "structure": {"cell": {"a": 9.247, "b": 8.187, "c": 5, "beta": 113.12}, "sites": [["Mg", "4e", 0, 0.1002, 0.25], ["Ge", "4e", 0, 0.7203, 0.25], ["B", "8f", 0.2068, 0.4199, 0.1703], ["O", "8f", 0.1107, 0.2769, 0.136], ["O", "8f", 0.1243, 0.1026, 0.6854], ["O", "8f", 0.1588, 0.4535, 0.8357]], "relaxed_in": "r²SCAN", "starting_structure": "a calculated one from the Alexandria database"}, "ground_state": {"method": "r²SCAN", "program": "dft", "energy_above_hull_meV_per_atom": 88, "magnetic_order": "none"}, "notes_on_the_results": {"notes": ["The direction of the lowest principal value lies along b.", "The conductivity would be 6% higher without four-phonon scattering, and unchanged in the relaxation-time approximation.", "Our own correction for the longest sound waves, which phono3py's mesh samples poorly, gives 16% of the conductivity.", "The grains' walls are taken to scatter every phonon. The conductivity in grains includes 0.98 W/(m K) of tunnelling, which was calculated again with the walls' scattering added to the modes' widths. The values by axis within one grain include tunnelling.", "Tunnelling isn't calculated again for the mean values without four-phonon scattering and with one isotope of each element, but is held at 0.98 W/(m K).", "By the fitted force constants, the lowest optical mode at Γ is 149 cm⁻¹, moving the atoms mostly along a, with 82% of its kinetic energy on Ge and 11% on O; and the lowest mode of the waves that double the cell, at q = (1/2, 1/2, 0), is 127 cm⁻¹, with 62% of its kinetic energy on Ge and 23% on O (13% on O2). A mode can be low because its atoms are heavy, so these shares needn't show which atom is held most loosely.", "A separate calculation of its harmonic spectrum, by frozen waves, found no imaginary mode at its own wavevectors.", "The remaining notes are on the crystal's structure and ground state.", "The crystal lies 88 meV per atom above another structure of this formula, one from Alexandria in space group R-3."]}, "run_times": {"this_property": ["Drawing of randomly displaced supercells: 2 s on 4 vCPUs (AMD EPYC).", "r²SCAN single point, 46 runs: from 6 s (60 atoms, 12 k-points) to 29 s (100 atoms, 2×2×2 k-mesh) on 16 vCPUs (Intel Xeon), summing to 11 min.", "r²SCAN single point, 28 runs: from 17 s (60 atoms, 2×2×2 k-mesh) to 24 s (80 atoms, 4 k-points) on 4 vCPUs (Intel Xeon), summing to 9.4 min.", "r²SCAN DFPT permittivity and Born charges with their ground state (20 atoms, 60 k-points, further k-points of its own for the field's response): 11 s on 16 vCPUs (Intel Xeon).", "phono3py and FourPhonon, phonon Boltzmann transport with three-phonon scattering and randomly sampled four-phonon processes, after a fit of force constants to given forces (20 atoms, 350 three-phonon q-points): 5.2 min on 16 vCPUs (AMD EPYC).", "Together these used 5.1 vCPU-hours."]}}